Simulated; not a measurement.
{"defect": "interstitial N", "place": "3.1 Å into the amorphous Si₃N₄ from interface 1, Si₃N₄ under SiO₂", "stack": "SiO₂ on Si₃N₄", "series": ["interstitial N in a stack of SiO₂ on Si₃N₄, by its depth at interface 1, Si₃N₄ under SiO₂"], "model": "The clean cell has 264 atoms and is 11.3 × 11.3 Å in the plane. It repeats 14 Å of amorphous Si₃N₄ and 12 Å of amorphous SiO₂, with no vacuum. The two glasses are one small, fully bonded network, of about 2.8 g/cm³ in the nitride and 2.3 in the oxide. 7% of the nitride's atoms are H, which its band edges and permittivity leave out. The cell is one of 48 networks that were annealed by switching bonds under a model of springs, with 11 H atoms on chosen sorts of site. The learned potential PET-MAD relaxed the lowest, and r²SCAN chose among eight for a low energy, a clean gap and a usual density. The cell was aged until 47 anneals and pushes with PET-MAD proposed nothing that r²SCAN put 0.01 eV lower. r²SCAN then relaxed its atoms and its period. A real interface has many local structures, and this is only one.", "method": "Plane-wave PAW DFT in our DFT code, with waves that fade out about a cutoff of 510 eV and end at 561, the one k-point (¼, ¼, ¼) and 0.01 eV of Gaussian smearing. The meta-GGA r²SCAN and the screened hybrid HSE06 each relaxed all the atoms, at a fixed lattice. The learned potential PET-MAD, which knows no charge, relaxed 126 starts near this site and proposed 32 forms. Rough neutral single points, and then the relaxed states' orbitals, suggested which charges could be stable with the Fermi level between about -0.3 and 4.7 eV on HSE06's scale below. No charge past ±4 was tried, nor past ±2 in a cell that differs from the clean one only by an O atom or an added H. r²SCAN relaxed the likeliest forms, and some that were built by rule, with the charge +3, +2, +1, 0, −1, −2 or −3. In each charge that it held, it also relaxed any new form among the lowest two that another learned potential found from those forms and 32 or more distortions. That search had two rounds, whose starts and forms are counted together, repeats included. The second had more and other distortions, and handed up to twice as many forms to r²SCAN. HSE06 relaxed the lowest of them and further starts, with the charge +1, 0, −1, −2 or −3. Each charge's lowest state was then solved again, in every functional, with a free spin and a search for lower electronic states. A charge counts only if it stays at the defect. Its periodic images are removed by this study's own solution of Komsa and Pasquarello's model, with a Gaussian charge and a fitted dipole between layers of calculated permittivity, lined up at the far atoms. As a check, HSE06 relaxed each state again in a cell of twice the area, without that search. A layer's band edges are calculated apart, in the same functional on a k-mesh, and lined up by the potential at its inner atoms. They are the bulk material's, and lack a thin layer's confinement, though a monolayer's are those of the lone sheet. A crystal's have r²SCAN's shift from spin–orbit coupling, which nothing else has, and a glass's lie in the tails of its bands. No energy has vibrations or temperature.", "known_errors": "Against 10 measured levels of dangling bonds at Si and SiC under SiO₂, HSE06 was 0.58 eV off on average (28% of the gap). That failed our check, as it did no better between like cases than predicting no change. On Si its +1/0 levels were on average 0.31 eV too low (28%), and its 0/−1 levels 0.13 eV too high (12%). On SiC those of a C adatom over a second-layer C, which may not be the measured centre, were 2.01 eV too high (62%). Against 46 measured levels of main-group defects in bulk crystals, placed in the middle of such stacks' channels, HSE06 gave a value for 43, and was 0.13 eV off on average (7% of the gap). That missed our marks, but beat predicting no change between like cases. Against 24 measured levels of transition metals placed likewise, HSE06 was 0.18 eV off on average (13% of the gap). That passed our check. Against 9 measured levels in insulators, which are less surely assigned, HSE06 gave a value for 7, and was 0.54 eV off on average (8% of the insulator's calculated gap), mostly too low. That missed our marks, but beat predicting no change between like cases. Against 36 measured valence offsets at insulators, HSE06 was 0.73 eV off on average (36% of their size), mostly too low. That missed our marks, but beat predicting no change between like cases. HSE06's isotropic hyperfine couplings were a median of 22% from 9 measured ones. That missed our marks, but beat predicting no change between like cases. This stack's HSE06 barrier for holes from amorphous Si₃N₄ into amorphous SiO₂, as a mean over its interfaces, is 0.28 eV (11%) under one laboratory's measurement. At the nitride's K centre (a dangling bond on Si with three N behind it), HSE06 had the neutral's spin on that Si, as measured, at 6 of 6 sites, and the measured negative U at 2 of 6 sites (with no value at 1). The mean of its two levels was 1.22 eV too low (27% of the gap). This is no independent check. A 4×4 k-mesh moved r²SCAN's formation energies of seven defects by up to 0.03 eV (about 1%) in a stack on Si that is 12 Å wide, and a Si vacancy's by 0.18 eV (about 5%) in one of 11 Å. The search for forms had one round unless the method says two, and it can miss a lower one, above all in a glass. After one round, a harder search put some charge over 0.1 eV lower in r²SCAN in 18 of 70 random defects, by 0.55 eV on average (19% of those formation energies) and up to 1.3. After two, a third round did so in 8 of 50 others, by 0.47 eV on average (23% of those formation energies) and up to 1.0. A state with fewer than two unpaired electrons had our DFT code's light search for lower electronic states, and its standard one lowered none of 180 such states. In 139 defects, VASP's r²SCAN levels on the same structures differed by 0.02 eV on average (0.8% of the first layer's HSE06 gap).", "notes": ["In charge −3 the atoms ended in different forms in HSE06 and r²SCAN, so part of their difference is one of structure.", "A level within about 1 eV of an edge of amorphous Si₃N₄ may be that of a carrier which the glass traps by itself, beside the defect."], "conventions": "Edges, levels and orbitals count from each functional's own valence edge of amorphous Si₃N₄, where that layer comes nearest to the defect. A formation energy has the Fermi level there, and exchanges atoms with N₂ molecules. Atoms keep their numbers in the clean stack. The near atoms' places count from the defect's centre, with z across the layers. Each is at its periodic image nearest that, so a bond may cross the cell's edge. An IAO charge is an atom's charge in our DFT code's intrinsic atomic orbitals. A distortion includes any shift of whole layers against each other, which so small a cell can exaggerate.", "band_edges_eV": {"HSE06": {"amorphous Si₃N₄": {"valence": 0.0, "conduction": 4.44}, "amorphous SiO₂": {"valence": -2.42, "conduction": 5.06}}, "HISS": {"amorphous Si₃N₄": {"valence": 0.0, "conduction": 5.27}, "amorphous SiO₂": {"valence": -2.64, "conduction": 5.91}}, "TASK": {"amorphous Si₃N₄": {"valence": 0.0, "conduction": 4.51}, "amorphous SiO₂": {"valence": -2.35, "conduction": 6.15}}, "r²SCAN": {"amorphous Si₃N₄": {"valence": 0.0, "conduction": 3.55}, "amorphous SiO₂": {"valence": -2.19, "conduction": 4.18}}}, "lowest held charges as the Fermi level rises through the gap of amorphous Si₃N₄": {"HSE06": ["+1", "0", "−1", "−3"], "HISS": ["+1", "0", "−1", "−3"], "TASK": ["+1", "0", "−1", "−2", "−3"], "r²SCAN": ["+1", "0", "−1", "−2", "−3"]}, "charge_transition_levels": [{"charges": "+1/0", "eV": {"HSE06": 0.87, "HISS": 1.21, "TASK": 0.32, "r²SCAN": 0.25}, "against amorphous Si₃N₄": {"in the gap": ["HSE06", "HISS", "TASK", "r²SCAN"]}, "in_HSE06": {"both_charges_can_be_the_lowest": true, "mass_weighted_distortion_angstrom_root_u": 1.7, "from the edges of amorphous Si₃N₄, eV": {"over_valence": 0.87, "under_conduction": 3.58}, "from the edges of amorphous SiO₂, eV": {"over_valence": 3.28, "under_conduction": 4.19}, "at the fixed atoms of charge +1": {"vertical_level_eV": 2.13, "relaxation_energy_eV": 1.26}, "at the fixed atoms of charge 0": {"vertical_level_eV": -0.31, "relaxation_energy_eV": 1.18}, "eV in a cell of twice the area": 0.85}}, {"charges": "0/−1", "eV": {"HSE06": 1.57, "HISS": 2.04, "TASK": 1.05, "r²SCAN": 0.91}, "against amorphous Si₃N₄": {"in the gap": ["HSE06", "HISS", "TASK", "r²SCAN"]}, "in_HSE06": {"both_charges_can_be_the_lowest": true, "mass_weighted_distortion_angstrom_root_u": 9.9, "note": "The two charges differ in their bonds, so the distortion and any relaxation energy include that rebonding, which may have a barrier.", "from the edges of amorphous Si₃N₄, eV": {"over_valence": 1.57, "under_conduction": 2.87}, "from the edges of amorphous SiO₂, eV": {"over_valence": 3.99, "under_conduction": 3.48}, "at the fixed atoms of charge 0": {"vertical_level_eV": 3.72, "relaxation_energy_eV": 2.15}, "at the fixed atoms of charge −1": {"vertical_level_eV": 0.21, "relaxation_energy_eV": 1.36}, "eV in a cell of twice the area": 1.7}}, {"charges": "−1/−2", "eV": {"HSE06": 3.37, "HISS": 4.02, "TASK": 2.45, "r²SCAN": 2.45}, "against amorphous Si₃N₄": {"in the gap": ["HSE06", "HISS", "TASK", "r²SCAN"]}, "in_HSE06": {"both_charges_can_be_the_lowest": false, "mass_weighted_distortion_angstrom_root_u": 3.6, "note": "The two charges differ in their bonds, so the distortion and any relaxation energy include that rebonding, which may have a barrier.", "from the edges of amorphous Si₃N₄, eV": {"over_valence": 3.37, "under_conduction": 1.07}, "from the edges of amorphous SiO₂, eV": {"over_valence": 5.79, "under_conduction": 1.68}, "at the fixed atoms of charge −2": {"vertical_level_eV": 0.81, "relaxation_energy_eV": 2.56}, "eV in a cell of twice the area": 3.34}}, {"charges": "−1/−3", "eV": {"HSE06": 3.24, "HISS": 3.9, "TASK": 2.57, "r²SCAN": 2.5}, "against amorphous Si₃N₄": {"in the gap": ["HSE06", "HISS", "TASK", "r²SCAN"]}, "in_HSE06": {"both_charges_can_be_the_lowest": true, "mass_weighted_distortion_angstrom_root_u": 11.3, "note": "The two charges differ in their bonds, so the distortion and any relaxation energy include that rebonding, which may have a barrier.", "from the edges of amorphous Si₃N₄, eV": {"over_valence": 3.24, "under_conduction": 1.21}, "from the edges of amorphous SiO₂, eV": {"over_valence": 5.65, "under_conduction": 1.82}, "eV in a cell of twice the area": 3.19}}, {"charges": "−2/−3", "eV": {"HSE06": 3.1, "HISS": 3.78, "TASK": 2.68, "r²SCAN": 2.54}, "against amorphous Si₃N₄": {"in the gap": ["HSE06", "HISS", "TASK", "r²SCAN"]}, "in_HSE06": {"both_charges_can_be_the_lowest": false, "mass_weighted_distortion_angstrom_root_u": 10.6, "note": "The two charges differ in their bonds, so the distortion and any relaxation energy include that rebonding, which may have a barrier.", "from the edges of amorphous Si₃N₄, eV": {"over_valence": 3.1, "under_conduction": 1.34}, "from the edges of amorphous SiO₂, eV": {"over_valence": 5.52, "under_conduction": 1.96}, "at the fixed atoms of charge −2": {"vertical_level_eV": 4.37, "relaxation_energy_eV": 1.27}, "eV in a cell of twice the area": 3.04}}], "U = E(q+1) + E(q−1) − 2E(q), in eV, by q": {"0": {"HSE06": 0.71, "HISS": 0.83, "TASK": 0.73, "r²SCAN": 0.66}, "−1": {"HSE06": 1.8, "HISS": 1.98, "TASK": 1.4, "r²SCAN": 1.55}, "−2": {"HSE06": -0.27, "HISS": -0.25, "TASK": 0.23, "r²SCAN": 0.09}}, "charge_states": [{"charge": "+1", "formation_energy_eV": {"HSE06": 0.71, "HISS": 0.2, "r²SCAN": 1.21}, "in_HSE06": {"net_spin_moment_mu_B": 0, "atoms": [{"atom": "N265", "bonds_angstrom": {"N23": 1.238, "Si127": 1.853, "Si173": 1.985}, "bond_angles_degrees": [105.2, 121.6, 127.5], "iao_charge": -0.33}, {"atom": "N23", "bonds_angstrom": {"N265": 1.238, "Si188": 1.779}, "bond_angles_degrees": [127.0], "iao_charge": -0.3, "iao_charge_in_the_clean_stack": -1.07}, {"atom": "Si127", "bonds_angstrom": {"N49": 1.685, "N15": 1.703, "N5": 1.716, "N265": 1.853}, "bond_angles_degrees": [88.9, 101.2, 108.7, 109.9, 115.9, 127.9], "iao_charge": 1.52, "iao_charge_in_the_clean_stack": 1.48}, {"atom": "Si173", "bonds_angstrom": {"N39": 1.68, "N44": 1.717, "N7": 1.746, "N265": 1.985}, "bond_angles_degrees": [98.1, 99.8, 102.4, 107.7, 113.9, 130.4], "iao_charge": 1.43, "iao_charge_in_the_clean_stack": 1.46}], "new_bonds_angstrom": {"N23–N265": 1.24, "Si127–N265": 1.85, "Si173–N265": 1.98}, "broken_bonds_angstrom": {"N23–Si127": 2.48, "N23–Si173": 2.91}, "largest_move_of_a_host_atom_angstrom": {"within 5 Å": 1.01, "beyond": 0.24}, "localised_orbitals": [{"eV": 1.56, "spin": "both", "filling": 0.0, "share_on_the_near_atoms": 0.94, "largest_shares": {"N23": 0.45, "N265": 0.32}}], "included_correction_for_periodic_images_eV": 0.11, "near_atoms_angstrom": {"N265": [-0.13, 0.16, -0.03], "N23": [-1.04, 0.59, 0.68], "Si173": [-0.21, -1.36, -1.31], "Si127": [1.01, 1.59, -0.3], "N7": [1.38, -1.33, -2.03], "Si188": [-2.66, -0.11, 0.9], "N39": [-1.28, -0.67, -2.41], "N49": [2.4, 1.04, -1.07], "N5": [0.45, 2.19, -1.8], "N15": [0.9, 2.68, 1.02], "N44": [-1.16, -2.68, -0.76], "O255": [0.25, -1.12, 2.82], "N61": [-2.11, -1.58, 1.66], "Si174": [2.83, -0.5, -1.5], "N62": [-3.22, 0.36, -0.62], "Si139": [-2.42, 0.58, -2.17], "Si128": [-1.75, -3.01, 0.82]}}, "change of HSE06's formation energy in a cell of twice the area, eV": 0.0, "higher_forms_without_the_electronic_search": {"r²SCAN": [{"eV_higher": 0.87, "net_spin_moment_mu_B": 0, "new_bonds_angstrom": {"N23–N61": 1.67, "N23–N265": 1.41, "Si127–N265": 1.79, "Si173–N265": 1.81}, "broken_bonds_angstrom": {"N23–Si127": 2.67, "N23–Si173": 2.77}}, {"eV_higher": 1.19, "net_spin_moment_mu_B": 0, "new_bonds_angstrom": {"N31–N49": 1.42, "Si127–N265": 1.75, "Si173–N265": 1.82, "Si174–N265": 1.71}, "broken_bonds_angstrom": {"N23–Si173": 3.21, "N31–Si174": 2.76, "N49–Si127": 3.46}}, {"eV_higher": 1.32, "net_spin_moment_mu_B": 0, "new_bonds_angstrom": {"N23–N265": 1.25, "Si173–N265": 1.79, "Si188–N265": 1.99}, "broken_bonds_angstrom": {"N23–Si173": 2.9}}]}}, {"charge": "0", "formation_energy_eV": {"HSE06": 1.58, "HISS": 1.41, "r²SCAN": 1.46}, "in_HSE06": {"net_spin_moment_mu_B": 1, "atoms": [{"atom": "N265", "bonds_angstrom": {"N23": 1.364, "Si127": 1.761, "Si173": 1.824}, "bond_angles_degrees": [94.0, 123.3, 126.7], "iao_charge": -0.6}, {"atom": "N23", "bonds_angstrom": {"N265": 1.364, "Si188": 1.721}, "bond_angles_degrees": [122.7], "iao_charge": -0.55, "iao_charge_in_the_clean_stack": -1.07}, {"atom": "Si127", "bonds_angstrom": {"N49": 1.718, "N15": 1.738, "N5": 1.74, "N265": 1.761}, "bond_angles_degrees": [86.7, 107.8, 109.0, 111.5, 116.8, 120.8], "iao_charge": 1.53, "iao_charge_in_the_clean_stack": 1.48}, {"atom": "Si173", "bonds_angstrom": {"N39": 1.698, "N44": 1.742, "N7": 1.772, "N265": 1.824}, "bond_angles_degrees": [97.4, 103.2, 105.2, 105.8, 116.1, 126.7], "iao_charge": 1.44, "iao_charge_in_the_clean_stack": 1.46}], "new_bonds_angstrom": {"N23–N265": 1.36, "Si127–N265": 1.76, "Si173–N265": 1.82}, "broken_bonds_angstrom": {"N23–Si127": 2.3, "N23–Si173": 2.86}, "largest_move_of_a_host_atom_angstrom": {"within 5 Å": 1.01, "beyond": 0.21}, "hirshfeld_spins": {"N23": 0.54, "N265": 0.25}, "hyperfine_couplings_MHz": [{"atom": "N23", "isotope": "N-14", "isotropic": 26.2, "principal_values": [-6.9, -5.6, 91.2]}, {"atom": "N265", "isotope": "N-14", "isotropic": 10.6, "principal_values": [-3.9, -3.1, 38.9]}, {"atom": "Si188", "isotope": "Si-29", "isotropic": 27.8, "principal_values": [26.8, 27.9, 28.6]}, {"atom": "N62", "isotope": "N-14", "isotropic": 9.8, "principal_values": [8.2, 8.2, 13.1]}], "localised_orbitals": [{"eV": 0.23, "spin": "up", "filling": 1.0, "share_on_the_near_atoms": 0.88, "largest_shares": {"N23": 0.39, "N265": 0.29}}, {"eV": 3.25, "spin": "down", "filling": 0.0, "share_on_the_near_atoms": 0.91, "largest_shares": {"N23": 0.49, "N265": 0.23}}], "included_correction_for_periodic_images_eV": 0.0, "near_atoms_angstrom": {"N265": [0.0, 0.0, 0.0], "N23": [-1.0, 0.64, 0.67], "Si127": [0.92, 1.47, -0.28], "Si173": [-0.19, -1.32, -1.25], "Si188": [-2.57, -0.04, 0.87], "N39": [-1.27, -0.68, -2.4], "N49": [2.38, 1.03, -1.07], "N7": [1.39, -1.36, -2.04], "N5": [0.43, 2.17, -1.8], "N15": [0.92, 2.65, 0.99], "N44": [-1.16, -2.69, -0.77], "O255": [0.26, -1.14, 2.85], "N61": [-2.11, -1.57, 1.64], "Si174": [2.82, -0.51, -1.5], "Si139": [-2.41, 0.57, -2.15], "N62": [-3.24, 0.36, -0.64], "Si128": [-1.75, -2.99, 0.81]}}, "change of HSE06's formation energy in a cell of twice the area, eV": -0.02, "higher_forms_without_the_electronic_search": {"r²SCAN": [{"eV_higher": 0.34, "net_spin_moment_mu_B": 1, "new_bonds_angstrom": {"N31–N49": 1.51, "Si127–N265": 1.74, "Si173–N265": 1.82, "Si174–N265": 1.72}, "broken_bonds_angstrom": {"N23–Si173": 3.27, "N31–Si174": 2.78, "N49–Si127": 3.38}}, {"eV_higher": 1.93, "net_spin_moment_mu_B": 1, "new_bonds_angstrom": {"N67–N265": 1.38, "Si106–N265": 1.77}, "broken_bonds_angstrom": {"N67–Si106": 2.52}}]}}, {"charge": "−1", "formation_energy_eV": {"HSE06": 3.15, "HISS": 3.45, "r²SCAN": 2.36}, "in_HSE06": {"net_spin_moment_mu_B": 0, "atoms": [{"atom": "N265", "bonds_angstrom": {"Si174": 1.702, "Si127": 1.752, "Si173": 1.8}, "bond_angles_degrees": [90.0, 118.2, 127.2], "iao_charge": -1.08}, {"atom": "N23", "bonds_angstrom": {"Si127": 1.61, "Si188": 1.616}, "bond_angles_degrees": [151.4], "iao_charge": -1.21, "iao_charge_in_the_clean_stack": -1.07}, {"atom": "Si173", "bonds_angstrom": {"N39": 1.695, "N44": 1.728, "N7": 1.775, "N265": 1.8}, "bond_angles_degrees": [87.6, 97.8, 108.2, 117.3, 118.9, 127.0], "iao_charge": 1.48, "iao_charge_in_the_clean_stack": 1.46}, {"atom": "N31", "bonds_angstrom": {"N49": 1.485, "Si150": 1.739, "Si185": 1.749}, "bond_angles_degrees": [100.6, 118.6, 119.0], "iao_charge": -0.75, "iao_charge_in_the_clean_stack": -1.09}, {"atom": "Si174", "bonds_angstrom": {"N25": 1.668, "N49": 1.692, "N265": 1.702, "N7": 1.733}, "bond_angles_degrees": [92.2, 107.4, 108.5, 114.8, 115.4, 117.5], "iao_charge": 1.47, "iao_charge_in_the_clean_stack": 1.45}, {"atom": "N49", "bonds_angstrom": {"N31": 1.485, "Si174": 1.692, "Si96": 1.731}, "bond_angles_degrees": [102.2, 115.4, 122.8], "iao_charge": -0.78, "iao_charge_in_the_clean_stack": -1.11}, {"atom": "Si127", "bonds_angstrom": {"N23": 1.61, "N265": 1.752, "N15": 1.798, "N5": 1.862}, "bond_angles_degrees": [98.4, 100.0, 104.2, 104.8, 119.6, 131.5], "iao_charge": 1.45, "iao_charge_in_the_clean_stack": 1.48}], "new_bonds_angstrom": {"N31–N49": 1.48, "Si127–N265": 1.75, "Si173–N265": 1.8, "Si174–N265": 1.7}, "broken_bonds_angstrom": {"N23–Si173": 3.31, "N31–Si174": 2.79, "N49–Si127": 3.49}, "largest_move_of_a_host_atom_angstrom": {"within 5 Å": 1.41, "beyond": 0.32}, "localised_orbitals": [{"eV": 0.34, "spin": "both", "filling": 1.0, "share_on_the_near_atoms": 0.38, "largest_shares": {"N31": 0.28, "N49": 0.21, "N23": 0.07, "N65": 0.05}}], "included_correction_for_periodic_images_eV": 0.13, "near_atoms_angstrom": {"N265": [0.85, -0.36, -0.26], "Si127": [0.28, 1.27, 0.04], "N23": [-1.24, 1.08, 0.56], "Si173": [-0.16, -1.44, -1.3], "Si174": [2.24, -0.82, -1.13], "N5": [0.59, 1.98, -1.65], "Si188": [-2.55, 0.17, 0.82], "N39": [-1.28, -0.69, -2.33], "N61": [-2.05, -1.45, 1.54], "N15": [0.94, 2.59, 1.07], "N44": [-1.15, -2.76, -0.79], "O255": [0.28, -1.16, 2.87], "N7": [1.31, -1.77, -2.24], "Si139": [-2.43, 0.56, -2.05], "N62": [-3.39, 0.32, -0.65], "Si128": [-1.76, -2.94, 0.8], "N49": [2.96, 0.42, -2.01], "Si96": [1.87, 1.55, -2.75], "N25": [3.43, -1.65, -0.3], "N31": [3.94, 0.17, -3.1], "Si150": [4.65, 1.75, -3.26], "Si185": [4.99, -1.22, -3.0]}}, "change of HSE06's formation energy in a cell of twice the area, eV": 0.11, "higher_forms_without_the_electronic_search": {"r²SCAN": [{"eV_higher": 0.04, "net_spin_moment_mu_B": 0, "new_bonds_angstrom": {"N7–Si134": 1.76, "N31–N49": 1.52, "Si127–N265": 1.76, "Si173–N265": 1.75, "Si174–N265": 1.68}, "broken_bonds_angstrom": {"N7–Si173": 3.14, "N31–Si174": 2.71, "N40–Si134": 2.94, "N49–Si127": 3.39}}, {"eV_higher": 0.15, "net_spin_moment_mu_B": 0, "new_bonds_angstrom": {"N31–N49": 1.48, "Si127–N265": 1.62, "Si174–N265": 1.62}, "broken_bonds_angstrom": {"N31–Si174": 2.96, "N49–Si127": 3.39}}, {"eV_higher": 0.47, "net_spin_moment_mu_B": 0, "new_bonds_angstrom": {"N23–N265": 1.55, "Si127–N265": 1.75, "Si173–N265": 1.74}, "broken_bonds_angstrom": {"N23–Si173": 2.68}}, {"eV_higher": 1.16, "net_spin_moment_mu_B": 0, "new_bonds_angstrom": {"N23–N265": 1.52, "Si173–N265": 1.72, "Si174–N265": 1.83}, "broken_bonds_angstrom": {"N23–Si173": 2.69, "N31–Si174": 3.1}}, {"eV_higher": 1.34, "net_spin_moment_mu_B": 2, "new_bonds_angstrom": {"Si127–N265": 1.74, "Si173–N265": 1.79, "Si174–N265": 1.75}, "broken_bonds_angstrom": {"N23–Si173": 3.31, "N31–Si174": 3.1, "N49–Si127": 3.0}}, {"eV_higher": 1.52, "net_spin_moment_mu_B": 0, "new_bonds_angstrom": {"N67–Si173": 1.92, "N67–N265": 1.48, "Si108–N265": 1.72, "Si120–N265": 1.72}, "broken_bonds_angstrom": {"N67–Si108": 2.73, "N67–Si120": 2.69}}, {"eV_higher": 2.26, "net_spin_moment_mu_B": 0, "new_bonds_angstrom": {"N67–N265": 1.54, "Si108–N265": 1.78, "Si173–N265": 1.98}}, {"eV_higher": 2.75, "net_spin_moment_mu_B": 0, "new_bonds_angstrom": {"N67–N265": 1.5, "Si128–N265": 1.84, "Si173–N265": 1.89}}]}}, {"charge": "−2", "formation_energy_eV": {"HSE06": 6.52, "HISS": 7.47, "r²SCAN": 4.82}, "in_HSE06": {"net_spin_moment_mu_B": 1, "atoms": [{"atom": "N265", "bonds_angstrom": {"Si174": 1.726, "Si127": 1.754, "Si173": 1.774}, "bond_angles_degrees": [90.4, 118.2, 118.3], "iao_charge": -1.1}, {"atom": "N31", "bonds_angstrom": {"Si185": 1.674, "Si150": 1.697}, "bond_angles_degrees": [120.3], "iao_charge": -0.96, "iao_charge_in_the_clean_stack": -1.09}, {"atom": "N49", "bonds_angstrom": {"Si174": 1.653, "Si96": 1.681}, "bond_angles_degrees": [113.2], "iao_charge": -1.01, "iao_charge_in_the_clean_stack": -1.11}, {"atom": "N23", "bonds_angstrom": {"Si188": 1.613, "Si127": 1.619}, "bond_angles_degrees": [144.7], "iao_charge": -1.22, "iao_charge_in_the_clean_stack": -1.07}, {"atom": "Si173", "bonds_angstrom": {"N39": 1.7, "N44": 1.74, "N265": 1.774, "N7": 1.775}, "bond_angles_degrees": [88.7, 97.2, 109.2, 118.1, 121.2, 123.5], "iao_charge": 1.47, "iao_charge_in_the_clean_stack": 1.46}, {"atom": "Si174", "bonds_angstrom": {"N49": 1.653, "N25": 1.684, "N265": 1.726, "N7": 1.745}, "bond_angles_degrees": [91.2, 109.4, 109.6, 111.8, 116.8, 117.2], "iao_charge": 1.46, "iao_charge_in_the_clean_stack": 1.45}, {"atom": "Si127", "bonds_angstrom": {"N23": 1.619, "N265": 1.754, "N15": 1.813, "N5": 1.852}, "bond_angles_degrees": [99.7, 102.0, 102.2, 105.1, 119.4, 130.1], "iao_charge": 1.45, "iao_charge_in_the_clean_stack": 1.48}], "new_bonds_angstrom": {"Si127–N265": 1.75, "Si173–N265": 1.77, "Si174–N265": 1.73}, "broken_bonds_angstrom": {"N23–Si173": 3.42, "N31–Si174": 3.14, "N49–Si127": 3.17}, "largest_move_of_a_host_atom_angstrom": {"within 5 Å": 1.47, "beyond": 0.36}, "hirshfeld_spins": {"N31": 0.45, "N49": 0.36}, "hyperfine_couplings_MHz": [{"atom": "N31", "isotope": "N-14", "isotropic": 36.2, "principal_values": [9.4, 10.2, 89.0]}, {"atom": "N49", "isotope": "N-14", "isotropic": 46.4, "principal_values": [25.0, 25.7, 88.5]}, {"atom": "Si185", "isotope": "Si-29", "isotropic": 25.0, "principal_values": [22.5, 25.4, 27.2]}, {"atom": "Si174", "isotope": "Si-29", "isotropic": 19.2, "principal_values": [16.9, 20.0, 20.8]}], "localised_orbitals": [{"eV": 4.05, "spin": "down", "filling": 0.0, "share_on_the_near_atoms": 0.44, "largest_shares": {"N31": 0.4, "N49": 0.33}}], "included_correction_for_periodic_images_eV": 0.49, "near_atoms_angstrom": {"N265": [0.74, -0.4, -0.16], "Si127": [0.21, 1.26, 0.05], "N23": [-1.3, 1.16, 0.63], "Si173": [-0.16, -1.42, -1.29], "Si174": [2.2, -0.69, -1.03], "N5": [0.49, 1.98, -1.63], "Si188": [-2.58, 0.19, 0.81], "N39": [-1.3, -0.68, -2.31], "N61": [-2.06, -1.44, 1.53], "N15": [0.91, 2.59, 1.07], "N7": [1.35, -1.67, -2.2], "N44": [-1.14, -2.77, -0.8], "O255": [0.26, -1.16, 2.89], "Si139": [-2.46, 0.56, -2.08], "N49": [2.88, 0.71, -1.58], "N62": [-3.42, 0.31, -0.67], "Si128": [-1.76, -2.93, 0.78], "Si96": [1.88, 1.56, -2.64], "N25": [3.38, -1.62, -0.26], "N31": [4.02, 0.06, -3.47], "Si150": [4.58, 1.65, -3.29], "Si185": [5.01, -1.23, -3.09]}}, "change of HSE06's formation energy in a cell of twice the area, eV": 0.08, "higher_forms_without_the_electronic_search": {"r²SCAN": [{"eV_higher": 0.57, "net_spin_moment_mu_B": 1, "new_bonds_angstrom": {"Si127–N265": 1.83, "Si173–N265": 1.73, "Si174–N265": 1.76}, "broken_bonds_angstrom": {"N23–Si173": 3.2, "N31–Si174": 2.99}}, {"eV_higher": 1.24, "net_spin_moment_mu_B": 1, "new_bonds_angstrom": {"Si127–N265": 1.74, "Si173–N265": 1.67}, "broken_bonds_angstrom": {"N23–Si173": 3.25}}]}}, {"charge": "−3", "formation_energy_eV": {"HSE06": 9.62, "HISS": 11.25, "r²SCAN": 7.36}, "in_HSE06": {"net_spin_moment_mu_B": 0, "atoms": [{"atom": "N265", "bonds_angstrom": {"Si173": 1.66, "Si174": 1.69, "Si127": 1.854}, "bond_angles_degrees": [95.7, 96.6, 132.2], "iao_charge": -1.12}, {"atom": "N4", "bonds_angstrom": {"Si168": 1.625, "Si105": 1.669}, "bond_angles_degrees": [121.5], "iao_charge": -1.17, "iao_charge_in_the_clean_stack": -1.09}, {"atom": "Si163", "bonds_angstrom": {"N70": 1.706, "N7": 1.765, "N65": 1.782, "N64": 1.812}, "bond_angles_degrees": [92.8, 99.5, 105.1, 117.1, 117.4, 118.1], "iao_charge": 1.47, "iao_charge_in_the_clean_stack": 1.47}, {"atom": "N7", "bonds_angstrom": {"Si90": 1.712, "Si174": 1.717, "Si163": 1.765}, "bond_angles_degrees": [113.9, 120.0, 122.8], "iao_charge": -1.13, "iao_charge_in_the_clean_stack": -1.11}, {"atom": "Si173", "bonds_angstrom": {"N265": 1.66, "N39": 1.701, "N44": 1.726, "N23": 1.842}, "bond_angles_degrees": [84.1, 97.0, 100.0, 121.4, 123.6, 132.1], "iao_charge": 1.45, "iao_charge_in_the_clean_stack": 1.46}, {"atom": "N31", "bonds_angstrom": {"Si185": 1.64, "Si150": 1.655}, "bond_angles_degrees": [119.4], "iao_charge": -1.2, "iao_charge_in_the_clean_stack": -1.09}, {"atom": "Si174", "bonds_angstrom": {"N49": 1.687, "N265": 1.69, "N25": 1.703, "N7": 1.717}, "bond_angles_degrees": [90.9, 103.5, 106.8, 113.6, 115.6, 125.2], "iao_charge": 1.47, "iao_charge_in_the_clean_stack": 1.45}], "new_bonds_angstrom": {"N7–Si163": 1.76, "Si127–N265": 1.85, "Si173–N265": 1.66, "Si174–N265": 1.69}, "broken_bonds_angstrom": {"N4–Si163": 2.78, "N7–Si173": 3.55, "N31–Si174": 2.99}, "largest_move_of_a_host_atom_angstrom": {"within 5 Å": 1.22, "beyond": 1.02}, "included_correction_for_periodic_images_eV": 0.89, "near_atoms_angstrom": {"N23": [-1.07, 0.46, 0.13], "N265": [0.87, -0.78, -0.33], "Si127": [0.69, 1.06, -0.32], "Si173": [-0.7, -1.1, -0.78], "Si188": [-2.58, 0.09, 0.75], "N5": [0.43, 2.0, -1.83], "Si174": [2.33, -0.83, -1.19], "N39": [-1.33, -0.71, -2.31], "N15": [0.84, 2.45, 1.0], "N49": [2.42, 0.85, -1.17], "N44": [-1.36, -2.69, -0.68], "N61": [-2.19, -1.54, 1.64], "O255": [0.22, -1.22, 2.89], "Si139": [-2.48, 0.58, -2.1], "N62": [-3.46, 0.39, -0.67], "Si128": [-1.91, -3.04, 0.88], "N25": [3.45, -1.64, -0.2], "N7": [2.26, -1.81, -2.6], "Si90": [1.83, -1.11, -4.1], "N64": [2.73, -4.06, -1.14], "N31": [4.01, 0.12, -3.47], "Si163": [3.13, -3.34, -2.75], "Si150": [4.59, 1.67, -3.38], "Si185": [5.02, -1.13, -3.16], "N65": [2.16, -3.85, -4.16], "Si105": [2.99, 4.4, -3.26], "N70": [4.75, -2.9, -3.03], "N4": [4.26, 5.48, -3.3], "Si168": [4.93, -5.35, -4.7]}}, "change of HSE06's formation energy in a cell of twice the area, eV": 0.02, "higher_forms_without_the_electronic_search": {"HSE06": [{"eV_higher": 0.04, "net_spin_moment_mu_B": 0, "new_bonds_angstrom": {"Si127–N265": 1.76, "Si173–N265": 1.75, "Si174–N265": 1.74}, "broken_bonds_angstrom": {"N23–Si173": 3.47, "N31–Si174": 3.3, "N49–Si127": 2.94}}], "r²SCAN": [{"eV_higher": 0.06, "net_spin_moment_mu_B": 0, "new_bonds_angstrom": {"N7–Si163": 1.76, "Si127–N265": 1.86, "Si173–N265": 1.66, "Si174–N265": 1.69}, "broken_bonds_angstrom": {"N4–Si163": 2.83, "N7–Si173": 3.54, "N31–Si174": 3.01}}, {"eV_higher": 0.18, "net_spin_moment_mu_B": 0, "new_bonds_angstrom": {"N23–Si139": 1.99, "Si127–N265": 1.83, "Si173–N265": 1.73, "Si174–N265": 1.73}, "broken_bonds_angstrom": {"N23–Si173": 3.01, "N31–Si174": 3.02}}]}}], "to_add_to_HSE06's_formation_energies_eV": {"with N from amorphous Si₃N₄ that is in equilibrium with the element Si": 1.57}, "charges_tried_and_not_held": {"r²SCAN": {"+3": "a hole lay in the stack's own filled states, wholly or in part", "+2": "a hole lay in the stack's own filled states, wholly or in part"}}, "agreement_of_the_functionals": {"formation_energies_of_one_sign": "5 of 5"}, "run_times": ["r²SCAN relaxation in our DFT code (264 atoms): 37 s on 16 vCPUs (AMD EPYC).", "search of the defect's forms with the learned potential PET-MAD, 2 runs (265 atoms): 788 s each on 16 vCPUs (AMD EPYC, Intel Xeon).", "r²SCAN single point with a search for lower states in our DFT code (264 atoms): 89 s on 16 vCPUs (AMD EPYC).", "r²SCAN rough single points on the proposed forms in our DFT code, 8 runs (265 atoms): 105 to 172 s each on 16 vCPUs (AMD EPYC 9755, Intel Xeon 6975P-C, Intel Xeon Platinum 8488C).", "r²SCAN relaxation in our DFT code, 42 runs (264 to 265 atoms): 10 to 32 s each on one H100.", "relaxations with a learned potential, and not DFT, 10 runs (265 atoms): 8 to 20 s each on one shared H100.", "r²SCAN single point with a search for lower states in our DFT code, 5 runs (265 atoms): 11 to 15 s each on one H100.", "HSE06 relaxation in our DFT code (264 atoms): 22 s on one H200.", "HSE06 single point with a search for lower states in our DFT code (264 atoms): 29 s on one H200.", "HSE06 relaxation in our DFT code, 13 runs (265 to 529 atoms): 14 to 62 s each on one H100.", "HSE06 single point with a search for lower states in our DFT code, 11 runs (265 atoms): 29 to 76 s each on one H100.", "HISS single point with a search for lower states in our DFT code, 5 runs (265 atoms): 44 to 64 s each on one H100.", "HISS single point with a search for lower states in our DFT code (264 atoms): 62 s on one H200.", "TASK single point with a search for lower states in our DFT code, 5 runs (265 atoms): 10 to 15 s each on one H100.", "TASK single point with a search for lower states in our DFT code (264 atoms): 92 s on 16 vCPUs (AMD EPYC).", "HSE06 relaxation in our DFT code (528 atoms): 490 s on 60 vCPUs (Intel Xeon)."]}